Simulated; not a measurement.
{"formula": "LiBiI4", "space_group": "P2/m", "property": "band gap", "method": {"name": "HSE06, without phonons or spin–orbit coupling, but for the values that name the coupling", "program": "dft", "known_error": "In our tests on 56 compounds of Tl, Pb or Bi, HSE06 without spin–orbit coupling missed the measured gap by 0.5 eV on average, and was usually too wide."}, "notes": ["HSE06's band edges were sought on its k-mesh, at points where the ground state's bands lie at or near their edges, and where its own levels pointed to a narrower gap. So a place that symmetry doesn't fix is usually taken from those bands, and is only rough.", "The change that spin–orbit coupling makes to the gap is from HSE06 made self-consistent with it.", "In our tests on 16 gaps under 4 eV, HSE06 with the coupling was 0.2 eV narrower than measured on average, and it can be 1 eV narrower in an ionic crystal.", "Coordinates of k are in the reciprocal axes of the conventional cell."], "values": {"band_gap_eV": 2.43, "gap_type": "indirect", "valence_top_at": "near k = (0.05, 0.5, 0.07)", "conduction_bottom_at": "zone-boundary point k = (0.5, 0, 0)", "least_direct_gap_eV": 2.67, "least_direct_gap_at": "zone-boundary point k = (0.5, 0, 0)", "band_gap_with_spin_orbit_eV": 1.72, "gap_type_with_spin_orbit": "indirect, but nearly direct", "least_direct_gap_with_spin_orbit_eV": 1.73}, "structure": {"cell": {"a": 7.456, "b": 4.317, "c": 7.37, "beta": 108.92}, "sites": [["Li", "1a", 0, 0, 0], ["Bi", "1e", 0.5, 0.5, 0], ["I", "2m", 0.2461, 0, 0.7364], ["I", "2n", 0.2361, 0.5, 0.242]], "relaxed_in": "r²SCAN+rVV10", "starting_structure": "a calculated one from the Alexandria database"}, "ground_state": {"method": "r²SCAN+rVV10", "program": "dft", "energy_above_hull_meV_per_atom": 18, "band_gap_eV": 2.07, "band_gap_with_spin_orbit_eV": 1.34, "magnetic_order": "none"}, "notes_on_the_results": {"notes": ["The remaining notes are on the crystal's structure and ground state.", "The crystal lies 18 meV per atom above another structure of this formula, one from our own calculations in space group P2/c."]}, "run_times": {"this_property": ["HSE06 single point with band energies, 2 runs (6 atoms): 10 s (16 k-points, bands at 1 k-point) and 20 s (48 k-points, bands at 9 k-points) on 16 vCPUs (AMD EPYC).", "HSE06+SOC single point with band energies (6 atoms, 16 k-points, bands at 1 k-point): 39 s on 16 vCPUs (AMD EPYC).", "Together these used 18 vCPU-minutes."]}}